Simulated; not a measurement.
{"formula": "La4Ru3C5", "space_group": "C2/m", "property": "relaxed structure and formation energy", "method": {"name": "r²SCAN", "program": "dft", "known_error": "On alloys and other crystals with few anions or none in our tests, it missed measured formation enthalpies by 0.05 eV per atom and volumes by 1.5% on average. Its competing phases and elements may have used any of our builds. Put on one zero, their energies agreed within 0.13 meV per atom in nine of ten, but about one magnetic run in fifty ended in another state."}, "notes": ["A learned potential took the relaxation's first steps, and DFT finished it. No distortion of lower symmetry was looked for, except any that an order of spins or orbitals brings, so the crystal may be unstable against one.", "The hull is built from a list of measured and predicted phases of these elements, in the same method. Most of those were relaxed by a learned potential and then loosely by DFT, which in a few left the potential's cell as it was.", "In our tests the cohesive energies of 22 transition metals missed by 0.4 eV per atom on average, and a compound carries its elements' errors in proportion.", "The states at the Fermi level are averaged over about 0.1 eV.", "A label such as La1 counts that element's sites, in the structure's order.", "The formation energy is relative to double hcp La, hcp Ru and graphite.", "Our list of phases has no other structure of this formula, so none was compared."], "values": {"formation_energy_eV_per_atom": -0.271, "energy_above_hull_meV_per_atom": 77, "cohesive_energy_eV_per_atom": 6.33, "band_gap_eV": 0.0, "states_at_fermi_level_per_eV_per_atom": 0.44, "unenhanced_sommerfeld_coefficient_mJ_per_K2_per_mol_of_atoms": 1.03, "density_g_per_cm3": 7.0, "volume_Å3_per_atom": 18.16, "magnetic_order": "none", "dimensions_of_bonding": 3, "is_polar": false, "nearest_neighbours_Å": {"C–C": 1.34, "Ru–C": 1.94, "La–C": 2.56}, "neighbours": {"La1": "7 C at 2.56 to 3.39 Å, 3 Ru (2 at 2.97 and 1 at 3.59 Å) and 9 La at 3.78 to 4.00 Å [1 more C at 3.82 Å]", "La2": "5 C (1 at 2.69, 2 at 2.70 and 2 at 2.84 Å), 6 Ru at 3.19 to 3.53 Å and 8 La at 3.89 to 4.00 Å", "Ru1": "2 C at 2.00 Å (180° apart), 4 Ru at 2.84 Å and 6 La (4 at 3.35 and 2 at 3.59 Å)", "Ru2": "2 C at 1.94 and 2.02 Å (173° apart), 2 Ru at 2.84 Å and 6 La at 2.97 to 3.53 Å", "C1": "4 Ru (2 at 2.00 and 2 at 2.02 Å) and 2 La at 2.69 Å", "C2": "1 C at 1.34 Å and 5 La (1 at 2.56, 2 at 2.81 and 2 at 2.84 Å)", "C3": "1 C at 1.34 Å, 1 Ru at 1.94 Å (C–C–Ru 162°) and 4 La (2 at 2.70 and 2 at 3.10 Å)"}, "lowest_mixture_of_other_formulas": [{"formula": "La7Ru4C9", "space_group": "C2/m", "share_of_atoms": 0.926, "formation_energy_eV_per_atom": -0.371, "structure_is_by_analogy": true}, {"formula": "Ru", "share_of_atoms": 0.056}, {"formula": "LaRu", "space_group": "P6_3/mmc", "share_of_atoms": 0.018, "formation_energy_eV_per_atom": -0.244, "structure_is_from": "OQMD"}], "energy_above_that_mixture_meV_per_atom": 77}, "structure": {"cell": {"a": 12.065, "b": 4.003, "c": 9.916, "beta": 114.46}, "sites": [["La", "4i", 0.1003, 0, 0.3955], ["La", "4i", 0.2583, 0, 0.8363], ["Ru", "2a", 0, 0, 0], ["Ru", "4i", 0.4525, 0, 0.173], ["C", "2b", 0, 0.5, 0], ["C", "4i", 0.309, 0, 0.3863], ["C", "4i", 0.3872, 0, 0.3225]], "relaxed_in": "r²SCAN", "before_relaxation": {"source": "a calculated one from the Alexandria database", "space_group": "C2/m", "cell": {"a": 12.104, "b": 4.015, "c": 9.943, "beta": 114.65}, "sites": [["La", "4i", 0.1012, 0, 0.3966], ["La", "4i", 0.2592, 0, 0.8359], ["Ru", "2a", 0, 0, 0], ["Ru", "4i", 0.4522, 0, 0.1733], ["C", "2b", 0, 0.5, 0], ["C", "4i", 0.3082, 0, 0.387], ["C", "4i", 0.3868, 0, 0.3236]]}}, "notes_on_the_results": {"notes": ["Through its 7 C, La1 shares faces with 4 La, edges with 7 La, and corners with 4 La. Through its 5 C, La2 shares a face with 1 La, edges with 5 La, and corners with 5 La (La–C–La 93 to 180°). That count leaves out Ru.", "No lower state came from starting with parallel or opposed spins. The first, coarse run had moments, which died in the relaxation."]}, "run_times": {"relaxation_and_ground_state": ["The learned potential PET-MAD, first guess at the structure, which DFT may not use (12 atoms): 11 s on 4 vCPUs (AMD EPYC).", "r²SCAN single point, 4 runs (12 atoms): from 13 s (180 k-points, light settings) to 23 s (48 k-points, spin-polarised) on 4 vCPUs, summing to 66 s.", "r²SCAN single point, 8 runs: from 12 s (12 atoms, 144 k-points, spin-polarised, light settings) to 52 s (24 atoms, 72 k-points, spin-polarised, light settings) on 16 vCPUs, summing to 3.1 min.", "r²SCAN relaxation, 2 runs (12 atoms, 200 k-points, spin-polarised): 30 s (6 steps) and 34 s (7 steps) on 16 vCPUs (AMD EPYC).", "r²SCAN single point with band energies (12 atoms, 240 k-points, bands at 282 k-points): 12 s on 16 vCPUs (AMD EPYC).", "Together these used 74 vCPU-minutes."]}}